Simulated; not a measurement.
{"formula": "ThSe3", "space_group": "P2_1/m", "property": "spin–orbit splittings at the band edges", "method": {"name": "r²SCAN with spin–orbit coupling", "program": "dft", "known_error": "In our tests on 11 semiconductors with no atom heavier than tellurium, r²SCAN's split-off energies were typically 5% under the measured ones (in Carrier and Wei, arXiv:cond-mat/0403409), while its gaps are usually too narrow, and its spin splittings have had only one test against measurement (Sakano et al., arXiv:1205.3005)."}, "notes": ["The bands, and so the gap, were made self-consistent with spin–orbit coupling, with no atom moved.", "The crystal has an inversion, which with time reversal keeps every level twofold, so no band's spins are split.", "Coordinates of k are in the reciprocal axes of the conventional cell.", "The remaining notes are on the crystal's structure and ground state.", "The gap in r²SCAN+rVV10 is typically 20 to 30% too narrow, by our tests."], "structure": {"cell": {"a": 5.746, "b": 4.239, "c": 9.624, "beta": 97.33}, "sites": [["Th", "2e", 0.2161, 0.25, 0.3412], ["Se", "2e", 0.0355, 0.25, 0.8334], ["Se", "2e", 0.6255, 0.25, 0.8437], ["Se", "2e", 0.736, 0.25, 0.4388]], "relaxed_in": "r²SCAN+rVV10", "starting_structure": "a calculated one from the Materials Project"}, "values": {"r²SCAN_gap_without_the_coupling_eV": 1.5, "r²SCAN_gap_with_the_coupling_eV": 1.44, "valence_top_at": "near k = (0, 0.12, 0)", "conduction_bottom_at": "zone-boundary point k = (0.5, 0, 0)", "valence_spin_splitting_meV": 0, "valence_spin_splitting_coefficient_α_eV_Å": 0, "conduction_spin_splitting_meV": 0, "conduction_spin_splitting_coefficient_α_eV_Å": 0}, "ground_state": {"method": "r²SCAN+rVV10", "program": "dft", "energy_above_hull_meV_per_atom": 6, "magnetic_order": "none"}, "notes_on_the_results": {"notes": ["Without the coupling, neither edge is a threefold level that lies clear of the other bands, so no split-off energy is given."]}, "run_times": {"this_property": ["r²SCAN single point, 2 runs (8 atoms): 11 s (48 k-points) and 18 s (180 k-points) on 4 vCPUs (AMD EPYC).", "r²SCAN single point with band energies, 3 runs (8 atoms, 48 k-points): from 11 s (bands at 15 k-points) to 21 s (bands at 104 k-points) on 4 vCPUs (AMD EPYC), summing to 48 s.", "r²SCAN+SOC single point with band energies (8 atoms, 48 k-points, with a search for the band edges over many further k-points): 14 s on 16 vCPUs (AMD EPYC).", "Together these used 8.9 vCPU-minutes."]}}